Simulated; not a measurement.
{"formula": "Mg2AsH", "space_group": "P2_1/m", "property": "electric field gradients and quadrupole couplings", "method": {"name": "r²SCAN", "program": "dft", "known_error": "In our tests on 74 crystals, 83 quadrupole couplings of various elements lay typically 10% from the measured ones, and within 25% four times in five, though small ones can be far off."}, "notes": ["The gradients are for atoms at rest. Vzz is the tensor's principal value of largest size. A coupling is the size of eQVzz/h, for the isotope's tabulated quadrupole moment Q (Stone, IAEA, INDC(NDS)-0833, 2021). A site's number counts its element's sites in the structure's order.", "Our tests had no ²H.", "The remaining notes are on the crystal's structure and ground state.", "The gap in r²SCAN is typically 20 to 30% too narrow, by our tests."], "caution": "Some of these results are doubtful; see the notes after them.", "structure": {"cell": {"a": 6.194, "b": 4.147, "c": 7.052, "beta": 111.04}, "sites": [["Mg", "2e", 0.1741, 0.25, 0.1636], ["Mg", "2e", 0.7796, 0.25, 0.3755], ["As", "2e", 0.058, 0.25, 0.7659], ["H", "2e", 0.474, 0.25, 0.3246]], "relaxed_in": "r²SCAN", "starting_structure": "a calculated one from the Alexandria database"}, "values": {"sites": {"Mg1": {"Vzz_1e21_V_per_m2": -1.32, "asymmetry": 0.21, "isotope": "25Mg", "quadrupole_coupling_size_MHz": 6.37, "highest_NQR_line_MHz": 1.89}, "Mg2": {"Vzz_1e21_V_per_m2": -1.38, "asymmetry": 0.09, "isotope": "25Mg", "quadrupole_coupling_size_MHz": 6.66, "highest_NQR_line_MHz": 1.99}, "As": {"Vzz_1e21_V_per_m2": -0.142, "asymmetry": 0.83, "Vzz_axis": "at 68° to its shortest bond (to Mg)", "isotope": "75As", "quadrupole_coupling_size_MHz": 1.07, "highest_NQR_line_MHz": 0.594}, "H": {"Vzz_1e21_V_per_m2": 1.08, "asymmetry": 0.06, "isotope": "2H", "quadrupole_coupling_size_MHz": 0.075, "highest_NQR_line_MHz": 0.057}}}, "ground_state": {"method": "r²SCAN", "program": "dft", "energy_above_hull_meV_per_atom": 68, "magnetic_order": "none"}, "notes_on_the_results": {"notes": ["By Löwdin's projections, As's p orbital along the axis of Vzz holds 1.73 electrons, and the two across it 1.70 each on average. These counts move charge from anions to cations, so they compare only between sites with like neighbours, and to about 0.03 electron. In our tests an imbalance of under 0.2 electron followed the gradient poorly.", "Where the asymmetry is near 1, Vzz's sign and axis say little.", "The remaining notes are on the crystal's structure and ground state.", "The crystal's relaxation moved far from the starting structure."]}, "run_times": {"this_property": ["r²SCAN single point with electric field gradients (8 atoms, 240 k-points): 11 s on 4 vCPUs (Intel Xeon).", "r²SCAN single point (8 atoms, 240 k-points): 13 s on 4 vCPUs (Intel Xeon).", "Together these used 96 vCPU-seconds."]}}